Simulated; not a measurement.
{"formula": "LaRhAsF", "space_group": "P4/nmm", "property": "Bader charges", "method": {"name": "r²SCAN, with Bader's analysis of the density", "program": "our DFT code", "known_error": "In our tests on over 100 crystals, our DFT code's and VASP's mean charges of an element differed by 0.01 e in the median, and by about 0.3 e at most, in perchlorates, where our DFT code's match a calculation with all the electrons."}, "notes": ["A Bader charge is not an oxidation state: in a salt it's usually smaller, and in an alloy it also counts how the atoms share the space.", "Our own script averages the atoms' charges, and gives any maximum of the density on a bond between two like atoms of a non-metal or metalloid to those atoms.", "Electrons between the atoms, as in an electride, count as an atom's unless the density has a maximum there."], "values": {"mean_charges_e": {"La": 1.84, "Rh": -0.36, "As": -0.63, "F": -0.85}, "mean_basin_volumes_Å3": {"La": 20.0, "Rh": 17.1, "As": 21.1, "F": 13.0}}, "structure": {"origin_choice": 2, "cell": {"a": 4.034, "c": 8.736}, "sites": [["La", "2c", 0.25, 0.25, 0.3141], ["Rh", "2a", 0.75, 0.25, 0], ["As", "2c", 0.25, 0.25, 0.8348], ["F", "2b", 0.75, 0.25, 0.5]], "relaxed_in": "r²SCAN", "starting_structure": "a calculated one from the Alexandria database"}, "ground_state": {"method": "r²SCAN", "program": "our DFT code", "energy_above_hull_meV_per_atom": 52, "magnetic_order": "none"}, "run_times": {"this_property": ["Our DFT code, r²SCAN single point with Bader charges (8 atoms, 576 k-points): 24 s on 4 vCPUs (AMD EPYC)."]}}